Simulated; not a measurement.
{"material": "amorphous SiO₂/largely crystalline HfO₂ with an oxide layer of 75% Ba and 25% Ta", "family": "dipole layers between amorphous silica and largely crystalline hafnia", "design": {"dopant": "Ta", "codopant": "Ba", "share": 75}, "added_cations_1e14_per_cm2": {"Ba": 5.44, "Ta": 1.81}, "method": "Learned potentials made this structure. NEP89 quenched the two films, and PET-MAD relaxed them, and then, with every mass set to 25 u, melted the middle of the stack at 5000 K, held it at 3200 K for 4.5 ps, cooled it to 1400 K in 9 ps and then to 100 K, and relaxed it. r²SCAN at 500 eV (PAW, Γ point, dipole correction) then relaxed it for up to 12 steps, towards 0.12 eV/Å. Atoms tagged 0 stayed where the potentials put them, and those tagged 2 moved as one body. The undoped stacks' and crystalline oxides' values were calculated beforehand in the DFT code, with the same PAW files. A threshold shift is the vacuum step of a blank, which is the same stack with a layer of HfO₂, less this stack's.", "check_against_measurements": "This method missed its check: for six elements, differences between mean shifts were 0.32 V off, where 0.25 was allowed and predicting no change gives 0.44. That supports a large change's direction, and not its size. The other quantities are unchecked. No measured shift was compared for Ba.", "limits": "There is no silicon channel, gate metal or fixed charge, and the layer was put at the interface by hand. The potentials have no explicit long-range electrostatics. PET-MAD's energies favour large dipoles more than r²SCAN's do, so it probably exaggerates differences between layers. The slab's free faces can set its gap. The melt's height is fixed by an assumed volume for each oxide, which the added thickness mostly repeats.", "note": "This is one small glass. Its step scatters from glass to glass by 0.6 to 1.2 V, depending on the layer, so only the mean of many is a prediction. A state's shares are as the DFT code divides it among the atoms, and another division would give other shares.", "zero_of_the_shifts": "The blank only adds HfO₂ to HfO₂, which should shift nothing, yet its vacuum step lies 0.26 ± 0.05 V from that of the stack with no layer, for an unknown cause. So the zero of these shifts is unsure by about that much, and those from the blank were mostly more negative than the measured ones.", "threshold_shift_of_all_cells_V": {"mean": -1.09, "standard_error": 0.079, "cells": 127, "mean_from_the_stack_with_no_layer": -0.825}, "r2SCAN": {"vacuum_step_hafnia_less_silica_eV": 0.362, "slab_gap_eV": 3.428, "highest_filled_state_shares": {"O": 0.95, "Si": 0.0, "Hf": 0.03, "Ba": 0.01, "Ta": 0.0}, "lowest_empty_state_shares": {"O": 0.68, "Si": 0.15, "Hf": 0.01, "Ba": 0.14, "Ta": 0.02}, "threshold_shift_V": -2.022, "largest_force_left_eV_per_angstrom": 0.113, "dopants": {"Ba": {"effective_coordination_number": 5.29, "oxygen_bond_angstrom": 2.692, "share_of_its_oxygens_on_Si": 0.5, "share_of_its_oxygens_on_Hf": 0.5}, "Ta": {"effective_coordination_number": 4.33, "oxygen_bond_angstrom": 1.9, "share_of_its_oxygens_on_Si": 0.22, "share_of_its_oxygens_on_Hf": 0.56}}, "Si_O_Si_bridges": 44, "oxygens_on_one_Si": 8, "O_O_bonds": 0}, "structure_from_the_learned_potentials": {"cell_angstrom": [10.5, 10.5, 30.0], "elements": "O O O O O O Si O O O O Si O Si O O O O O O Si Si O O O Si O O Si Si O O Si O O O Si Si O O O Si O Si O Si O O O O O Si Si Si O O Si Si O Si O Si O Si O O O Si O O O Si O Hf Hf O O Hf O Hf Hf O O Hf O O Hf O O O O O Hf Hf Hf O O O O O O Hf O Hf O O O Hf O Hf O Hf Hf Hf O O Hf O O O O O O Hf O O O O O O O O Hf O O O Hf Hf O O Hf Hf O O Ba O O O Ta Ba O O Ba O O Ba O O Ba O O Ba Ta", "tags": "0111001010010010101010111001010000101100101101000110011100100100110111011222112211222222211111112221222212221112211111212111122211211221212221111111111111111111111", "positions_angstrom": [[5.513, 0.102, 5.689], [9.649, 0.57, 9.93], [9.313, 3.868, 12.104], [6.362, 7.127, 10.509], [1.048, 9.253, 6.453], [4.401, 6.578, 8.577], [4.278, 3.814, 9.842], [0.268, 1.223, 5.648], [5.979, 1.66, 12.728], [9.171, 1.807, 7.634], [7.974, 6.078, 5.52], [1.591, 0.795, 11.969], [6.774, 4.021, 6.498], [9.333, 6.546, 8.262], [8.038, 0.304, 12.052], [2.059, 8.61, 8.766], [9.517, 8.71, 11.322], [5.366, 3.629, 8.58], [9.532, 6.56, 9.882], [2.837, 3.448, 9.14], [5.198, 7.619, 9.567], [8.251, 4.642, 6.298], [4.435, 5.108, 10.717], [10.284, 6.281, 12.413], [2.146, 1.332, 13.387], [6.03, 10.327, 8.703], [4.247, 4.987, 6.535], [6.215, 0.221, 10.269], [10.263, 1.562, 8.786], [2.446, 8.675, 10.327], [8.074, 7.434, 7.707], [4.642, 2.486, 6.281], [9.298, 1.867, 6.014], [9.106, 3.44, 5.576], [0.07, 0.365, 12.358], [2.879, 0.58, 6.188], [6.407, 0.332, 11.869], [0.183, 4.647, 12.223], [4.71, 0.629, 8.162], [7.489, 8.835, 5.593], [1.65, 2.079, 11.02], [4.408, 0.924, 6.572], [1.4, 7.623, 11.0], [5.689, 9.758, 14.435], [7.22, 0.104, 7.65], [2.232, 2.895, 13.956], [5.75, 8.758, 8.466], [9.016, 5.047, 7.688], [2.831, 7.26, 6.632], [3.984, 8.25, 10.534], [4.584, 0.089, 15.203], [1.318, 0.357, 6.568], [1.547, 7.996, 7.359], [1.508, 3.357, 10.05], [1.146, 4.017, 13.392], [1.172, 4.678, 10.911], [7.268, 7.373, 6.273], [4.265, 6.544, 6.955], [5.683, 9.705, 12.763], [5.257, 3.793, 6.967], [1.049, 0.831, 8.105], [5.062, 3.038, 12.493], [5.643, 7.14, 6.313], [7.098, 10.354, 6.038], [4.62, 2.637, 10.956], [5.905, 8.151, 14.712], [0.276, 7.023, 7.641], [9.418, 10.334, 11.357], [3.748, 3.318, 13.469], [0.158, 3.053, 9.227], [8.124, 0.929, 5.376], [10.323, 7.312, 11.132], [3.567, 4.892, 18.685], [0.446, 1.842, 24.193], [0.446, 7.097, 24.192], [5.699, 2.995, 24.615], [7.936, 6.608, 15.796], [2.366, 3.337, 19.241], [9.2, 8.246, 24.616], [9.197, 9.682, 23.088], [0.525, 5.823, 20.442], [9.262, 9.856, 20.929], [2.191, 8.244, 24.618], [7.446, 7.098, 24.197], [7.446, 0.592, 22.607], [3.945, 0.592, 22.605], [2.196, 4.431, 23.095], [5.697, 8.246, 24.624], [9.197, 5.804, 24.565], [5.835, 1.811, 20.163], [7.742, 7.596, 19.48], [2.182, 9.89, 20.962], [3.455, 6.452, 16.939], [2.201, 8.558, 19.33], [7.54, 0.923, 20.57], [4.104, 7.383, 18.855], [7.45, 3.319, 22.8], [3.946, 5.844, 22.61], [0.449, 5.835, 22.612], [7.46, 10.227, 18.966], [0.448, 3.309, 22.803], [3.946, 7.094, 24.196], [5.693, 0.554, 24.562], [2.195, 9.679, 23.086], [2.128, 8.111, 17.349], [0.446, 8.559, 22.793], [2.199, 5.802, 24.566], [5.698, 4.435, 23.091], [3.151, 6.984, 15.079], [4.026, 0.844, 20.405], [9.04, 8.846, 16.933], [5.696, 9.683, 23.092], [9.2, 4.433, 23.094], [7.293, 5.781, 20.442], [5.664, 4.648, 20.956], [5.674, 7.117, 20.757], [0.527, 3.87, 16.91], [3.707, 1.955, 18.62], [2.194, 2.991, 24.623], [0.645, 4.619, 18.856], [3.947, 3.317, 22.806], [5.43, 5.754, 16.595], [1.749, 5.358, 16.576], [4.006, 5.912, 20.413], [5.697, 9.91, 21.001], [9.195, 0.552, 24.56], [3.947, 8.566, 22.807], [0.446, 0.585, 22.608], [2.167, 1.917, 20.685], [9.167, 5.096, 20.939], [7.445, 5.845, 22.612], [1.81, 2.774, 15.498], [5.767, 8.611, 19.438], [9.197, 2.994, 24.62], [5.694, 5.804, 24.564], [0.568, 10.054, 18.895], [7.447, 1.848, 24.189], [0.439, 0.815, 20.497], [7.445, 8.566, 22.805], [2.195, 0.55, 24.559], [3.945, 1.844, 24.191], [9.218, 8.936, 19.032], [9.26, 1.887, 20.3], [2.238, 4.579, 20.965], [4.57, 6.526, 13.031], [2.274, 10.07, 11.162], [9.24, 4.271, 16.207], [2.27, 7.056, 20.64], [7.143, 5.012, 16.724], [5.887, 1.349, 17.352], [3.98, 9.868, 19.02], [6.724, 3.345, 16.042], [8.202, 2.637, 14.072], [7.2, 10.176, 15.101], [7.336, 4.926, 18.558], [2.389, 0.418, 16.738], [6.13, 8.611, 17.387], [0.109, 7.51, 19.412], [0.519, 7.224, 15.481], [6.14, 4.181, 12.796], [1.053, 2.29, 18.033], [7.283, 4.848, 10.538], [7.36, 8.405, 16.093]]}, "structure_after_r2SCAN": {"cell_angstrom": [10.5, 10.5, 30.0], "elements": "O O O O O O Si O O O O Si O Si O O O O O O Si Si O O O Si O O Si Si O O Si O O O Si Si O O O Si O Si O Si O O O O O Si Si Si O O Si Si O Si O Si O Si O O O Si O O O Si O Hf Hf O O Hf O Hf Hf O O Hf O O Hf O O O O O Hf Hf Hf O O O O O O Hf O Hf O O O Hf O Hf O Hf Hf Hf O O Hf O O O O O O Hf O O O O O O O O Hf O O O Hf Hf O O Hf Hf O O Ba O O O Ta Ba O O Ba O O Ba O O Ba O O Ba Ta", "tags": "0111001010010010101010111001010000101100101101000110011100100100110111011222112211222222211111112221222212221112211111212111122211211221212221111111111111111111111", "positions_angstrom": [[5.513, 0.102, 5.689], [9.669, 0.539, 9.908], [9.436, 3.751, 12.074], [6.458, 7.022, 10.396], [1.048, 9.253, 6.453], [4.401, 6.578, 8.577], [4.289, 3.768, 9.849], [0.268, 1.223, 5.648], [5.994, 1.476, 12.71], [9.171, 1.807, 7.634], [7.974, 6.078, 5.52], [1.666, 0.732, 11.87], [6.774, 4.021, 6.498], [9.333, 6.546, 8.262], [8.123, 0.23, 12.012], [2.059, 8.61, 8.766], [9.613, 8.647, 11.288], [5.366, 3.629, 8.58], [9.574, 6.509, 9.874], [2.837, 3.448, 9.14], [5.255, 7.577, 9.551], [8.251, 4.642, 6.298], [4.458, 5.065, 10.703], [10.365, 6.191, 12.41], [2.354, 1.241, 13.213], [6.03, 10.327, 8.703], [4.247, 4.987, 6.535], [6.269, 0.192, 10.256], [10.263, 1.562, 8.786], [2.508, 8.585, 10.311], [8.074, 7.434, 7.707], [4.642, 2.486, 6.281], [9.298, 1.867, 6.014], [9.106, 3.44, 5.576], [0.152, 0.311, 12.328], [2.879, 0.58, 6.188], [6.489, 0.191, 11.855], [0.282, 4.555, 12.234], [4.71, 0.629, 8.162], [7.489, 8.835, 5.593], [1.619, 1.989, 10.897], [4.408, 0.924, 6.572], [1.468, 7.527, 10.975], [6.033, 9.403, 14.377], [7.22, 0.104, 7.65], [2.388, 2.757, 13.896], [5.75, 8.758, 8.466], [9.016, 5.047, 7.688], [2.831, 7.26, 6.632], [4.052, 8.198, 10.525], [4.898, -0.336, 15.168], [1.318, 0.357, 6.568], [1.547, 7.996, 7.359], [1.505, 3.328, 10.018], [1.284, 3.903, 13.37], [1.24, 4.634, 10.909], [7.268, 7.373, 6.273], [4.265, 6.544, 6.955], [5.916, 9.462, 12.703], [5.257, 3.793, 6.967], [1.049, 0.831, 8.105], [5.176, 2.892, 12.461], [5.643, 7.14, 6.313], [7.098, 10.354, 6.038], [4.663, 2.571, 10.922], [6.301, 7.794, 14.538], [0.276, 7.023, 7.641], [9.501, 10.266, 11.327], [3.9, 3.227, 13.458], [0.141, 3.069, 9.195], [8.124, 0.929, 5.376], [10.393, 7.225, 11.13], [3.914, 4.352, 18.529], [0.845, 1.28, 24.056], [0.845, 6.535, 24.055], [6.098, 2.433, 24.478], [8.244, 6.159, 15.626], [2.718, 2.796, 19.109], [9.599, 7.685, 24.479], [9.596, 9.12, 22.951], [0.917, 5.31, 20.346], [9.647, 9.304, 20.785], [2.59, 7.683, 24.481], [7.845, 6.536, 24.06], [7.845, 0.031, 22.47], [4.344, 0.031, 22.468], [2.595, 3.869, 22.958], [6.096, 7.684, 24.487], [9.596, 5.242, 24.428], [6.22, 1.254, 20.014], [8.148, 7.054, 19.344], [2.582, 9.354, 20.82], [3.758, 5.94, 16.862], [2.572, 8.024, 19.226], [7.92, 0.356, 20.444], [4.478, 6.838, 18.725], [7.849, 2.757, 22.663], [4.345, 5.282, 22.473], [0.848, 5.274, 22.475], [7.861, 9.693, 18.811], [0.847, 2.748, 22.666], [4.345, 6.533, 24.059], [6.092, -0.007, 24.425], [2.594, 9.118, 22.95], [2.495, 7.625, 17.231], [0.845, 7.998, 22.656], [2.598, 5.24, 24.429], [6.097, 3.873, 22.954], [3.434, 6.492, 14.995], [4.403, 0.294, 20.277], [9.432, 8.384, 16.772], [6.095, 9.121, 22.956], [9.599, 3.871, 22.957], [7.687, 5.247, 20.314], [6.059, 4.102, 20.804], [6.064, 6.576, 20.616], [0.778, 3.429, 16.868], [4.053, 1.409, 18.484], [2.593, 2.43, 24.486], [1.0, 4.105, 18.78], [4.346, 2.756, 22.669], [5.732, 5.317, 16.439], [2.004, 4.908, 16.51], [4.399, 5.352, 20.279], [6.109, 9.359, 20.855], [9.594, -0.01, 24.423], [4.346, 8.004, 22.67], [0.845, 0.024, 22.472], [2.54, 1.38, 20.555], [9.556, 4.567, 20.8], [7.844, 5.283, 22.475], [1.967, 2.434, 15.393], [6.151, 8.061, 19.298], [9.596, 2.432, 24.483], [6.093, 5.242, 24.428], [0.95, 9.535, 18.764], [7.846, 1.287, 24.052], [0.817, 0.28, 20.379], [7.844, 8.005, 22.669], [2.594, -0.012, 24.422], [4.344, 1.283, 24.054], [9.6, 8.407, 18.901], [9.635, 1.338, 20.181], [2.639, 4.038, 20.828], [4.822, 6.322, 12.991], [2.322, 9.994, 11.09], [9.509, 3.824, 16.092], [2.672, 6.519, 20.52], [7.439, 4.57, 16.578], [6.276, 0.911, 17.287], [4.38, 9.329, 18.888], [6.992, 2.917, 15.87], [8.505, 2.29, 14.001], [7.534, 9.828, 15.016], [7.647, 4.431, 18.4], [2.706, -0.064, 16.655], [6.531, 8.06, 17.243], [0.504, 6.988, 19.294], [0.879, 6.778, 15.372], [6.302, 3.996, 12.681], [1.382, 1.795, 17.904], [7.388, 4.706, 10.511], [7.75, 7.968, 15.944]]}, "run_times": ["melt and quench of 2 cells with the learned potential PET-MAD, 64 runs (163 atoms): 2,052 to 5,131 s each on 4 vCPUs (AMD EPYC, Intel Xeon).", "r²SCAN relaxation, 128 runs (163 atoms): 124 to 1,197 s each on 16 vCPUs (AMD EPYC, Intel Xeon).", "HSE06 single point, 4 runs (163 atoms): 412 to 1,347 s each on 16 vCPUs (AMD EPYC, Intel Xeon)."]}